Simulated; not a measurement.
{"formula": "Ba3Sn4P6", "space_group": "P2_1/m", "property": "electric field gradients and quadrupole couplings", "method": {"name": "r²SCAN+rVV10", "program": "dft", "known_error": "In our tests on 74 crystals, 83 quadrupole couplings of various elements lay typically 10% from the measured ones, and within 25% four times in five, though small ones can be far off."}, "notes": ["The gradients are for atoms at rest. Vzz is the tensor's principal value of largest size. A coupling is the size of eQVzz/h, for the isotope's tabulated quadrupole moment Q (Stone, IAEA, INDC(NDS)-0833, 2021). A site's number counts its element's sites in the structure's order.", "Spin–orbit coupling is left out, which can move the gradients at and beside Sn. In our tests it moved some heavy elements' by next to nothing, and Bi's in Bi₂Se₃ by over half."], "caution": "Some of these results are doubtful; see the notes after them.", "values": {"sites": {"Ba1": {"Vzz_1e21_V_per_m2": -3.89, "asymmetry": 0.9, "Vzz_axis": "at 50° to its shortest bond (to P)", "isotope": "137Ba", "quadrupole_coupling_size_MHz": 22.2, "highest_NQR_line_MHz": 12.5}, "Ba2": {"Vzz_1e21_V_per_m2": 3.9, "asymmetry": 0.68, "Vzz_axis": "along b", "isotope": "137Ba", "quadrupole_coupling_size_MHz": 22.3, "highest_NQR_line_MHz": 11.9}, "Ba3": {"Vzz_1e21_V_per_m2": 2.71, "asymmetry": 0.95, "Vzz_axis": "along b", "isotope": "137Ba", "quadrupole_coupling_size_MHz": 15.5, "highest_NQR_line_MHz": 8.83}, "Sn1": {"Vzz_1e21_V_per_m2": 1.2, "asymmetry": 0.95}, "Sn2": {"Vzz_1e21_V_per_m2": -1.42, "asymmetry": 0.3}, "Sn3": {"Vzz_1e21_V_per_m2": -4.51, "asymmetry": 0.06}, "P1": {"Vzz_1e21_V_per_m2": -8.23, "asymmetry": 0.78}, "P2": {"Vzz_1e21_V_per_m2": -7.22, "asymmetry": 0.79}, "P3": {"Vzz_1e21_V_per_m2": -8.32, "asymmetry": 0.25}, "P4": {"Vzz_1e21_V_per_m2": -8.31, "asymmetry": 0.26}}}, "structure": {"cell": {"a": 8.088, "b": 7.69, "c": 12.214, "beta": 99.76}, "sites": [["Ba", "2e", -0.0014, 0.25, 0.4756], ["Ba", "2e", 0.0935, 0.25, 0.8611], ["Ba", "2e", 0.5845, 0.25, 0.849], ["Sn", "2e", 0.1618, 0.25, 0.186], ["Sn", "2e", 0.6833, 0.25, 0.1882], ["Sn", "4f", 0.4739, 0.0655, 0.3947], ["P", "2e", 0.3945, 0.25, 0.069], ["P", "2e", 0.8865, 0.25, 0.0551], ["P", "4f", 0.1822, 0.5183, 0.3087], ["P", "4f", 0.2754, 0.0176, 0.6885]], "relaxed_in": "r²SCAN+rVV10", "starting_structure": "a guess, made by putting other elements into another crystal's structure, and relaxing or resizing it with learned potentials"}, "ground_state": {"method": "r²SCAN+rVV10", "program": "dft", "energy_above_hull_meV_per_atom": 28, "magnetic_order": "none"}, "notes_on_the_results": {"notes": ["Where the asymmetry is near 1, Vzz's sign and axis say little.", "The remaining notes are on the crystal's structure and ground state.", "At its size, the gap in r²SCAN+rVV10 is typically 20 to 40% too narrow, by our tests, and can be under half the real one."]}, "run_times": {"this_property": ["r²SCAN+rVV10 single point with electric field gradients (26 atoms, 60 k-points): 21 s on 16 vCPUs (AMD EPYC)."]}}